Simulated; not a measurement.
{"formula": "Ca4IrSn8", "space_group": "Pmm2", "property": "Mössbauer parameters", "of": {"nucleus": "193Ir"}, "method": {"name": "r²SCAN", "program": "dft", "known_error": "These runs use's own PAW data, which differ from the ground state's."}, "notes": ["Spin–orbit coupling is left out, which can move the gradients at and beside Ir and Sn. In our tests it moved some heavy elements' by next to nothing, and Bi's in Bi₂Se₃ by over half."], "values": {"sites": {"Ir": {"isomer_shift_mm_per_s": -0.23, "quadrupole_splitting_mm_per_s": -1.17, "Vzz_1e21_V_per_m2": -7.56, "asymmetry": 0.17, "Vzz_axis": "along c (towards a neighbouring Sn)"}}}, "structure": {"cell": {"a": 4.533, "b": 4.69, "c": 16.354}, "sites": [["Ca", "1a", 0, 0, 0], ["Ca", "1b", 0, 0.5, 0.481], ["Ca", "1c", 0.5, 0, 0.1758], ["Ca", "1d", 0.5, 0.5, 0.6952], ["Ir", "1a", 0, 0, 0.7887], ["Sn", "1a", 0, 0, 0.3334], ["Sn", "1a", 0, 0, 0.631], ["Sn", "1b", 0, 0.5, 0.1533], ["Sn", "1b", 0, 0.5, 0.8623], ["Sn", "1c", 0.5, 0, 0.518], ["Sn", "1c", 0.5, 0, 0.8626], ["Sn", "1d", 0.5, 0.5, 0.0159], ["Sn", "1d", 0.5, 0.5, 0.3166]], "relaxed_in": "r²SCAN", "starting_structure": "a calculated one from the Alexandria database"}, "ground_state": {"method": "r²SCAN", "program": "dft", "energy_above_hull_meV_per_atom": 115, "magnetic_order": "none"}, "notes_on_the_results": {"notes": ["The parameters are for atoms at rest. Velocities are for the γ ray of 73 keV. The splitting has the sign of eQVzz, for the ground level's tabulated quadrupole moment Q of +751 mb (Stone, IAEA, INDC(NDS)-0833, 2021).", "By Löwdin's projections in the DFT code, Ir's d orbitals hold 8.26 electrons, and dxy + dx²−y² − (dxz + dyz)/2 − dz² is −0.07, with z along the axis of Vzz. These counts move charge from anions to cations, so they compare only between sites with like neighbours, and to about 0.03 electron. A positive imbalance makes Vzz more positive, but uneven p orbitals, which aren't counted, often outweigh it.", "The isomer shift is against Ir metal, from the density at the nucleus by a straight line that is fitted to the measured shifts of 7 sites. So few sites make the known error itself unsure, and five of them are complex ions, which we calculated in salts of our own choice."]}, "run_times": {"this_property": ["r²SCAN single point with electric field gradients (13 atoms, 540 k-points): 94 s on 4 vCPUs (Intel Xeon).", "r²SCAN single point with electric field gradients on a coarser k-mesh as a check (13 atoms, 256 k-points): 2.5 min on 4 vCPUs (Intel Xeon).", "r²SCAN single point (13 atoms, 256 k-points): 37 s on 16 vCPUs (Intel Xeon).", "Together these used 26 vCPU-minutes."]}}